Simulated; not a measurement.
{"formula": "Sm2NiSnO6", "space_group": "P2_1/c", "property": "relaxed structure and formation energy", "method": {"name": "r²SCAN+U (U = 2.4 eV on Ni)", "program": "our DFT code", "known_error": "On oxides and halides with a U in our tests, it missed measured formation enthalpies by 0.03 eV per atom and volumes by 1% on average. Its competing phases and elements may have used any of our builds. Put on one zero, their energies agreed within 0.13 meV per atom in nine of ten, but about one magnetic run in fifty ended in another state."}, "notes": ["A learned potential took the relaxation's first steps, and DFT finished it. No distortion of lower symmetry was looked for, except any that an order of spins or orbitals brings, so the crystal may be unstable against one.", "The values with spin–orbit coupling rest on a further run, with no atom moved and the spins started along c. All the others leave it out.", "The hull is built from a list of measured and predicted phases of these elements, in the same method. Most of those were relaxed by a learned potential and then loosely by DFT, which in a few left the potential's cell as it was.", "The energies of the metals with a U, and of O₂, F₂ and Cl₂, each have a shift that is fitted to measured formation enthalpies.", "A label such as O1 counts that element's sites, in the structure's order.", "Our list of phases has no other structure of this formula, so none was compared.", "Sm is calculated as trivalent, with its 4f electrons held in the core, so their moment and levels are left out. Its PAW file is pslibrary's, regenerated with an added f projector that was set by agreement with VASP.", "Holding 4f in the core leaves false steps in formation energy from one lanthanide to the next. In our tests against measurement, and relative to La₂O₃, the sesquioxides in plain r²SCAN are bound too weakly by 0.4 eV for each Pr, 0.25 for Nd and 0.1 for Sm, and too strongly by up to 0.1 for Tb to Er and 0.2 for Tm. Gd's and Lu's, with 4f in the valence, are 0.15 and 0.2 too weak on that scale. The steps are smaller in alloys. The energy above the hull mostly cancels these steps. A frozen 4f shell overstates the lanthanides' contraction. In our r²SCAN tests against measured cells, insulators' volumes were typically 2% too large with Pr or Nd and 1 to 2% too small with Dy to Tm, against 0.5% too large with Y, La or Lu. Sm's empty 4f level may really lie below the conduction band, and narrow the gap.", "Its gap is called direct or indirect in the zone of the magnetic cell, which is twice as large as the crystal's primitive cell and folds its bands.", "In our tests on oxides of divalent Mn or Ni, the gap in r²SCAN with a U was mostly too narrow, by up to 1.8 eV.", "Its values with spin–orbit coupling are our DFT code's without it, plus the changes that VASP finds in r²SCAN+U, since our DFT code can't add it with our PAW files that hold 4f electrons in the core.", "r²SCAN+U can choose the wrong magnetic order, or give one to a crystal that really has none."], "values": {"formation_energy_eV_per_atom": -2.786, "energy_above_hull_meV_per_atom": 21, "band_gap_eV": 3.82, "gap_is_direct": true, "least_direct_gap_eV": 3.82, "density_g_per_cm3": 7.74, "volume_Å3_per_atom": 12.32, "magnetic_order_without_4f_moments": "antiferromagnetic", "kind_of_order_is_decided_in_this_method": true, "net_moment_without_4f_moments_μB_per_formula_unit": 0.0, "formation_energy_with_spin_orbit_eV_per_atom": -2.779, "band_gap_with_spin_orbit_eV": 3.81, "dimensions_of_bonding": 3, "is_polar": false, "nearest_neighbours_Å": {"Sn–O": 2.06, "Ni–O": 2.09, "Sm–O": 2.3}, "neighbours": {"Sm": "8 O at 2.30 to 2.82 Å [1 more O at 3.29 Å]", "Ni": "6 O (4 at 2.09 and 2 at 2.10 Å) [NiO₆ octahedron]", "Sn": "6 O (4 at 2.06 and 2 at 2.07 Å) [SnO₆ octahedron]", "O1": "1 Sn at 2.06 Å, 1 Ni at 2.10 Å and 3 Sm (1 at 2.34, 1 at 2.57 and 1 at 2.76 Å)", "O2": "1 Sn at 2.07 Å, 1 Ni at 2.09 Å and 3 Sm (1 at 2.33, 1 at 2.56 and 1 at 2.82 Å)", "O3": "1 Sn at 2.06 Å, 1 Ni at 2.09 Å and 2 Sm at 2.30 and 2.38 Å"}, "shortest_distances_of_other_pairs_Å": {"Sm–Ni": 3.18, "Sm–Sn": 3.19, "Sm–Sm": 3.82, "Ni–Sn": 3.93}, "lowest_mixture_of_other_formulas": [{"formula": "Sm2Sn2O7", "space_group": "Fd-3m", "share_of_atoms": 0.55, "formation_energy_eV_per_atom": -2.919, "structure_is_from": "the Materials Project"}, {"formula": "Sm2O3", "space_group": "Ia-3", "share_of_atoms": 0.25, "formation_energy_eV_per_atom": -3.818, "structure_is_from": "the Materials Project"}, {"formula": "NiO", "space_group": "Fm-3m", "share_of_atoms": 0.2, "formation_energy_eV_per_atom": -1.234, "structure_is_from": "the Materials Project"}], "energy_above_that_mixture_meV_per_atom": 21}, "structure": {"cell": {"a": 5.455, "b": 5.754, "c": 9.496, "beta": 124.2}, "sites": [["Sm", "4e", 0.2291, 0.0655, 0.7491], ["Ni", "2a", 0, 0, 0], ["Sn", "2d", 0.5, 0, 0.5], ["O", "4e", 0.139, 0.1941, 0.4435], ["O", "4e", 0.2492, 0.7008, 0.4406], ["O", "4e", 0.3641, 0.041, 0.2509]], "relaxed_in": "r²SCAN+U (U = 2.4 eV on Ni)", "before_relaxation": {"source": "a calculated one from the Alexandria database", "space_group": "P2_1/c", "cell": {"a": 5.504, "b": 5.797, "c": 9.603, "beta": 124.09}, "sites": [["Sm", "4e", 0.228, 0.0649, 0.7487], ["Ni", "2a", 0, 0, 0], ["Sn", "2d", 0.5, 0, 0.5], ["O", "4e", 0.137, 0.195, 0.4417], ["O", "4e", 0.245, 0.7003, 0.438], ["O", "4e", 0.3679, 0.0439, 0.251]]}}, "notes_on_the_results": {"notes": ["Through its 8 O, Sm shares faces with 1 Ni and 1 Sn, edges with 4 Sm, 2 Ni and 2 Sn, and corners with 6 Sm, 1 Ni and 1 Sn. Through its 6 O, Ni shares faces with 2 Sm, edges with 4 Sm, and corners with 2 Sm and 6 Sn. Through its 6 O, Sn shares faces with 2 Sm, edges with 4 Sm, and corners with 2 Sm and 6 Ni.", "The formation energy is relative to rhombohedral Sm, Ni's fitted energy, grey Sn and O₂'s fitted energy.", "Occupations of the d shells' natural orbitals, out of 1 for each spin, with U = 2.4 eV on Ni: Ni, majority 1.00 × 2, 0.99 × 3 and minority 1.00, 0.99 × 2, 0.14 × 2.", "In VASP's r²SCAN+U, the gap with spin–orbit coupling is 3.84 eV, against 3.84 eV without it."]}, "run_times": {"relaxation_and_ground_state": ["The learned potential PET-OMat, first guess at the structure, which DFT may not use (20 atoms): 11 s on 4 vCPUs (AMD EPYC).", "Our DFT code, r²SCAN+U single point, 6 runs (20 atoms): from 6 s (36 k-points, light settings) to 15 s (48 k-points, spin-polarised, light settings) on 4 vCPUs (AMD EPYC), summing to 63 s.", "Our DFT code, r²SCAN+U single point, 10 runs (spin-polarised): from 5 s (20 atoms, 36 k-points, light settings) to 38 s (40 atoms, 96 k-points) on 16 vCPUs (AMD EPYC), summing to 2.3 min.", "Our DFT code, r²SCAN+U relaxation (20 atoms, 36 k-points, spin-polarised, 5 steps): 9 s on 16 vCPUs (AMD EPYC).", "Our DFT code, r²SCAN+U single point with band energies, 3 runs (40 atoms, 96 k-points, spin-polarised): from 46 s (bands at 17 k-points) to 84 s (bands at 92 k-points) on 16 vCPUs (AMD EPYC), summing to 3.1 min."]}}